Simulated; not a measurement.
{"formula": "Co2GaGe2", "space_group": "P-3m1", "property": "surface energy and work function", "of": {"face": "(0 1 -1 1)", "termination": "Ge, with Co at 0.39 Å beneath it as cut"}, "method": {"name": "r²SCAN on a slab", "program": "dft", "known_error": "In our r²SCAN tests, work functions were 0.2 eV too low on average and up to 0.7 (37 faces of 16 crystals), and five elements' mean surface energies within 21% of measurement; compounds' are untested."}, "notes": ["The slab has no spin, so any moment that Co would take up at the face is left out.", "The surface stress is rough: in our test on one face of a metal, it went from 0.8 to 1.9 N/m with the mesh and the thickness.", "The slab is bare and stoichiometric. A learned potential (PET-OMat) chose its cut and starting positions, from which r²SCAN relaxed it. A reconstruction may have been missed, and no other thickness was tried.", "The remaining notes are on the crystal's structure and ground state.", "r²SCAN puts the magnetic metals Cr, Fe and Co too low in energy beside many of their compounds, so one that has been made can seem unstable, most of all where that element is among its competing phases."], "values": {"surface_energy_J_per_m2": 1.25, "work_function_eV": 4.62, "tensile_surface_stress_averaged_over_directions_N_per_m": 2.6, "outer_atoms_move_out_from_slab_middle_A": {"Ge": -0.18}}, "structure": {"cell": {"a": 4.053, "c": 4.718}, "sites": [["Co", "2d", "1/3", "2/3", 0.1523], ["Ga", "1a", 0, 0, 0], ["Ge", "2d", "1/3", "2/3", 0.6518]], "relaxed_in": "r²SCAN", "starting_structure": "a calculated one from the Alexandria database", "slab": {"atoms": 30, "thickness_A": 16.9, "surface_cell": {"a": 4.05, "b": 6.22, "gamma": 109.0}}}, "ground_state": {"method": "r²SCAN", "program": "dft", "energy_above_hull_meV_per_atom": 50, "magnetic_order": "none"}, "notes_on_the_results": {"notes": ["The cut breaks 16.8 Co–Ge (2.36 to 2.52 Å), 16.8 Ga–Ge (2.86 Å), 8.4 Co–Co (2.75 Å), 8.4 Co–Ga (2.45 Å) and 4.2 Ge–Ge (2.74 Å) bonds per nm², for the two new faces together."]}, "run_times": {"this_property": ["The learned potential PET-OMat, first guess at the structure, which DFT may not use (5 atoms): 8 s on 4 vCPUs (AMD EPYC).", "The learned potential PET-OMat, screening and relaxations of candidate slabs, 3 runs (at most 112 atoms): from 35 s (1 face) to 3.4 min (13 faces) on 16 vCPUs (AMD EPYC), summing to 4.6 min.", "r²SCAN relaxation in a fixed cell (15 atoms, 81 k-points, cell with vacuum, 5 steps): 17 s on 4 vCPUs (Intel Xeon 6975P-C).", "r²SCAN relaxation in a fixed cell, 2 runs (cell with vacuum): 30 s (30 atoms, 81 k-points, 4 steps) and 91 s (40 atoms, 40 k-points, 6 steps) on 16 vCPUs (AMD EPYC).", "r²SCAN single point, 3 runs: from 12 s (5 atoms, 14×14×14 k-mesh) to 70 s (5 atoms, 4,704 k-points) on 4 vCPUs, summing to 2.0 min.", "r²SCAN single point, 2 runs: 4 s (40 atoms, 84 k-points, cell with vacuum) and 5 s (10 atoms, 1,596 k-points) on one H100 GPU.", "r²SCAN single point (30 atoms, 196 k-points, cell with vacuum): 47 s on 16 vCPUs (AMD EPYC).", "r²SCAN relaxation in a fixed cell (20 atoms, 72 k-points, cell with vacuum, 6 steps): 4.4 min on 4 vCPUs (Intel Xeon Platinum 8488C).", "r²SCAN single point, 2 runs: 2.8 min (20 atoms, 168 k-points, cell with vacuum) and 2.9 min (5 atoms, 3,192 k-points) on 4 vCPUs (Intel Xeon).", "Together these used 2.8 vCPU-hours and 9 s of an H100.", "These runs were for 4 cuts of its faces together."]}}